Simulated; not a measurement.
{"material": "amorphous SiO₂/largely crystalline HfO₂ with an oxide layer of 50% Ge and 50% In", "family": "dipole layers between amorphous silica and largely crystalline hafnia", "design": {"dopant": "In", "codopant": "Ge", "share": 50}, "added_cations_1e14_per_cm2": {"Ge": 3.63, "In": 3.63}, "method": "Learned potentials made this structure. NEP89 quenched the two films, and PET-MAD relaxed them, and then, with every mass set to 25 u, melted the middle of the stack at 5000 K, held it at 3200 K for 4.5 ps, cooled it to 1400 K in 9 ps and then to 100 K, and relaxed it. r²SCAN at 500 eV (PAW, Γ point, dipole correction) then relaxed it for up to 12 steps, towards 0.12 eV/Å. Atoms tagged 0 stayed where the potentials put them, and those tagged 2 moved as one body. The undoped stacks' and crystalline oxides' values were calculated beforehand in the DFT code, with the same PAW files. A threshold shift is the vacuum step of a blank, which is the same stack with a layer of HfO₂, less this stack's.", "check_against_measurements": "This method missed its check: for six elements, differences between mean shifts were 0.32 V off, where 0.25 was allowed and predicting no change gives 0.44. That supports a large change's direction, and not its size. The other quantities are unchecked. No measured shift was compared for Ge. No measured shift was compared for In.", "limits": "There is no silicon channel, gate metal or fixed charge, and the layer was put at the interface by hand. The potentials have no explicit long-range electrostatics. PET-MAD's energies favour large dipoles more than r²SCAN's do, so it probably exaggerates differences between layers. The slab's free faces can set its gap. The melt's height is fixed by an assumed volume for each oxide, which the added thickness mostly repeats.", "note": "This is one small glass. Its step scatters from glass to glass by 0.6 to 1.2 V, depending on the layer, so only the mean of many is a prediction. A state's shares are as the DFT code divides it among the atoms, and another division would give other shares.", "zero_of_the_shifts": "The blank only adds HfO₂ to HfO₂, which should shift nothing, yet its vacuum step lies 0.26 ± 0.05 V from that of the stack with no layer, for an unknown cause. So the zero of these shifts is unsure by about that much, and those from the blank were mostly more negative than the measured ones. This layer's mean shift is negative from the blank and positive from the stack with no layer, so the calculation doesn't show which way it moves a threshold.", "threshold_shift_of_all_cells_V": {"mean": -0.031, "standard_error": 0.067, "cells": 126, "mean_from_the_stack_with_no_layer": 0.234}, "r2SCAN": {"vacuum_step_hafnia_less_silica_eV": -1.833, "slab_gap_eV": 3.042, "highest_filled_state_shares": {"O": 0.95, "Si": 0.01, "Hf": 0.02, "Ge": 0.01, "In": 0.01}, "lowest_empty_state_shares": {"O": 0.53, "Si": 0.02, "Hf": 0.03, "Ge": 0.05, "In": 0.36}, "threshold_shift_V": -0.552, "largest_force_left_eV_per_angstrom": 0.114, "dopants": {"Ge": {"effective_coordination_number": 3.95, "oxygen_bond_angstrom": 1.742, "share_of_its_oxygens_on_Si": 0.6, "share_of_its_oxygens_on_Hf": 0.13}, "In": {"effective_coordination_number": 4.4, "oxygen_bond_angstrom": 2.124, "share_of_its_oxygens_on_Si": 0.33, "share_of_its_oxygens_on_Hf": 0.61}}, "Si_O_Si_bridges": 40, "oxygens_on_one_Si": 16, "O_O_bonds": 0}, "structure_from_the_learned_potentials": {"cell_angstrom": [10.5, 10.5, 29.0], "elements": "O Si Si Si O O O Si O O O Si Si O Si O Si Si Si O Si O O Si O O O Si Si O O O O O Si O O Si O O Si O O O O Si O O Si O O O O Si O Si O O O Si Si O O Si O O O O O O O O Hf O O Hf O O O O Hf O O Hf Hf O Hf O O O Hf O Hf O O O O O Hf O Hf O O O Hf O O Hf O O Hf Hf O O Hf O O O O Hf Hf O O O O Hf O Hf O O Hf O O O Hf O O O Hf O Hf O O Hf Ge Ge O O Ge O O O O O Ge O In O O In O O O O In In", "tags": "1110001111100100011011100101100111000101100000110010101100000111001000012121221112122112221111122121211122121111212222112211112222121122222211211111111111111111111111", "positions_angstrom": [[3.01, 4.889, 16.044], [3.861, 4.044, 11.388], [6.533, 7.19, 9.152], [1.159, 3.825, 5.917], [6.919, 7.622, 5.933], [6.469, 1.469, 6.154], [10.401, 4.374, 9.979], [0.052, 5.209, 11.412], [7.41, 9.946, 14.865], [6.252, 9.488, 12.747], [4.417, 10.146, 11.024], [8.874, 3.632, 6.242], [10.361, 4.846, 8.418], [9.259, 6.157, 11.603], [3.841, 4.795, 5.721], [1.033, 4.197, 7.504], [7.846, 0.888, 6.831], [8.144, 0.882, 9.952], [5.897, 9.471, 11.129], [4.77, 3.497, 5.322], [7.658, 5.878, 11.675], [9.761, 0.709, 10.06], [3.056, 7.93, 10.385], [8.081, 8.376, 6.816], [1.217, 0.791, 8.154], [7.602, 4.362, 12.286], [1.856, 8.238, 7.334], [10.236, 0.294, 13.481], [0.519, 10.464, 9.357], [8.982, 2.022, 6.536], [10.392, 9.069, 8.786], [5.139, 3.282, 11.988], [5.772, 8.139, 10.236], [1.313, 6.232, 11.385], [2.26, 1.358, 7.051], [3.602, 4.779, 7.32], [3.718, 9.927, 8.544], [7.318, 0.097, 13.37], [2.317, 4.683, 5.128], [7.651, 2.303, 10.554], [4.26, 3.928, 16.456], [7.567, 8.204, 8.376], [1.594, 2.268, 5.902], [10.159, 4.002, 5.291], [4.715, 6.122, 5.399], [6.066, 3.047, 6.205], [2.576, 3.229, 11.9], [7.178, 10.294, 10.637], [0.318, 7.854, 7.81], [0.245, 6.421, 8.584], [1.766, 10.185, 10.376], [8.157, 9.908, 6.275], [7.496, 9.757, 17.996], [4.162, 3.597, 8.262], [0.203, 4.196, 12.684], [2.762, 6.889, 11.612], [7.372, 3.883, 5.68], [3.384, 2.216, 7.863], [7.768, 0.681, 8.417], [3.17, 9.232, 7.168], [5.41, 7.195, 6.409], [3.971, 3.963, 9.782], [7.145, 6.006, 10.086], [3.231, 9.535, 10.084], [5.585, 6.609, 7.924], [2.811, 0.039, 6.274], [0.507, 1.42, 12.624], [9.612, 7.793, 6.689], [8.996, 4.578, 7.565], [4.389, 8.449, 6.477], [5.712, 3.369, 7.777], [2.869, 9.746, 15.078], [4.183, 0.054, 23.443], [4.336, 1.869, 19.835], [5.656, 0.055, 22.058], [3.329, 0.107, 19.658], [2.891, 8.811, 23.815], [8.176, 7.053, 21.864], [5.478, 8.024, 15.796], [2.028, 0.442, 17.921], [0.523, 1.892, 18.732], [8.179, 3.554, 21.865], [6.98, 8.808, 20.222], [4.184, 3.554, 23.446], [6.768, 5.307, 22.35], [4.34, 8.792, 19.859], [0.594, 5.185, 18.356], [5.651, 7.055, 22.056], [0.084, 1.804, 23.866], [0.084, 8.805, 23.868], [5.868, 1.894, 18.176], [9.841, 3.446, 18.234], [8.446, 3.565, 19.723], [7.035, 1.595, 19.914], [1.792, 5.286, 20.193], [2.93, 0.055, 21.857], [5.331, 8.803, 23.871], [1.858, 8.982, 20.096], [9.436, 3.554, 23.446], [6.795, 6.85, 12.594], [1.517, 5.309, 22.344], [1.839, 3.496, 18.27], [10.137, 5.913, 16.811], [1.884, 2.632, 14.697], [1.521, 1.806, 22.343], [0.4, 7.058, 22.053], [4.425, 7.031, 18.065], [6.771, 1.804, 22.351], [1.832, 1.772, 20.252], [9.558, 1.791, 20.154], [5.778, 8.712, 18.377], [8.332, 7.091, 19.813], [5.656, 3.555, 22.059], [7.064, 5.335, 20.267], [1.52, 8.807, 22.341], [0.405, 0.056, 22.052], [0.082, 5.306, 23.868], [5.329, 5.306, 23.872], [6.988, 3.692, 18.383], [3.195, 3.59, 19.794], [9.433, 7.055, 23.446], [8.182, 0.048, 21.865], [4.327, 5.354, 19.965], [4.856, 0.045, 18.096], [4.476, 3.676, 18.113], [8.434, 10.482, 19.725], [2.928, 3.557, 21.862], [9.438, 0.052, 23.445], [8.142, 5.307, 23.819], [8.145, 1.807, 23.82], [8.575, 0.126, 16.416], [2.888, 5.311, 23.815], [7.052, 6.989, 18.253], [9.56, 5.474, 19.678], [6.769, 8.805, 22.349], [2.924, 7.064, 21.86], [0.403, 3.557, 22.053], [2.892, 1.808, 23.814], [4.18, 7.056, 23.444], [5.332, 1.804, 23.872], [3.083, 7.086, 19.72], [9.838, 0.358, 18.113], [8.142, 8.804, 23.822], [5.821, 5.355, 18.546], [10.135, 7.258, 15.725], [1.914, 8.67, 14.117], [2.926, 7.753, 13.002], [8.9, 7.198, 14.556], [1.323, 2.893, 13.081], [1.36, 7.364, 15.176], [5.511, 4.999, 16.358], [9.96, 0.698, 15.029], [4.37, 2.338, 16.112], [8.807, 0.008, 12.744], [6.818, 2.866, 11.988], [9.556, 8.682, 19.717], [2.679, 1.114, 15.836], [7.319, 1.555, 16.871], [3.808, 5.641, 11.736], [0.652, 8.978, 18.324], [1.637, 7.045, 18.284], [9.93, 8.767, 16.642], [6.821, 1.63, 13.247], [0.553, 9.39, 13.334], [4.004, 6.673, 15.968], [6.951, 7.771, 14.39]]}, "structure_after_r2SCAN": {"cell_angstrom": [10.5, 10.5, 29.0], "elements": "O Si Si Si O O O Si O O O Si Si O Si O Si Si Si O Si O O Si O O O Si Si O O O O O Si O O Si O O Si O O O O Si O O Si O O O O Si O Si O O O Si Si O O Si O O O O O O O O Hf O O Hf O O O O Hf O O Hf Hf O Hf O O O Hf O Hf O O O O O Hf O Hf O O O Hf O O Hf O O Hf Hf O O Hf O O O O Hf Hf O O O O Hf O Hf O O Hf O O O Hf O O O Hf O Hf O O Hf Ge Ge O O Ge O O O O O Ge O In O O In O O O O In In", "tags": "1110001111100100011011100101100111000101100000110010101100000111001000012121221112122112221111122121211122121111212222112211112222121122222211211111111111111111111111", "positions_angstrom": [[3.144, 5.06, 15.452], [3.938, 4.087, 11.376], [6.536, 7.192, 9.14], [1.159, 3.825, 5.917], [6.919, 7.622, 5.933], [6.469, 1.469, 6.154], [10.432, 4.391, 9.986], [0.091, 5.273, 11.387], [7.513, 9.992, 14.708], [6.296, 9.481, 12.681], [4.384, 10.148, 11.036], [8.874, 3.632, 6.242], [10.361, 4.846, 8.418], [9.304, 6.238, 11.532], [3.841, 4.795, 5.721], [1.033, 4.197, 7.504], [7.846, 0.888, 6.831], [8.157, 0.929, 9.929], [5.879, 9.506, 11.086], [4.77, 3.497, 5.322], [7.715, 5.908, 11.646], [9.763, 0.715, 10.038], [3.079, 7.935, 10.31], [8.081, 8.376, 6.816], [1.217, 0.791, 8.154], [7.728, 4.392, 12.26], [1.856, 8.238, 7.334], [10.308, 0.406, 13.238], [0.516, 10.463, 9.346], [8.982, 2.022, 6.536], [10.392, 9.069, 8.786], [5.24, 3.348, 11.945], [5.787, 8.173, 10.206], [1.374, 6.274, 11.368], [2.26, 1.358, 7.051], [3.602, 4.779, 7.32], [3.718, 9.927, 8.544], [7.398, 0.108, 13.201], [2.317, 4.683, 5.128], [7.728, 2.384, 10.485], [4.408, 4.224, 16.019], [7.567, 8.204, 8.376], [1.594, 2.268, 5.902], [10.159, 4.002, 5.291], [4.715, 6.122, 5.399], [6.066, 3.047, 6.205], [2.682, 3.305, 11.973], [7.107, 10.425, 10.631], [0.318, 7.854, 7.81], [0.245, 6.421, 8.584], [1.76, 10.178, 10.368], [8.157, 9.908, 6.275], [7.493, 9.987, 17.662], [4.162, 3.597, 8.262], [0.26, 4.312, 12.694], [2.836, 6.908, 11.546], [7.372, 3.883, 5.68], [3.384, 2.216, 7.863], [7.768, 0.681, 8.417], [3.17, 9.232, 7.168], [5.41, 7.195, 6.409], [3.965, 3.958, 9.778], [7.151, 6.015, 10.076], [3.223, 9.544, 10.064], [5.585, 6.609, 7.924], [2.811, 0.039, 6.274], [0.538, 1.581, 12.42], [9.612, 7.793, 6.689], [8.996, 4.578, 7.565], [4.389, 8.449, 6.477], [5.712, 3.369, 7.777], [3.135, 9.965, 14.759], [4.254, 0.326, 23.093], [4.406, 2.137, 19.415], [5.726, 0.327, 21.708], [3.402, 0.369, 19.294], [2.961, 9.083, 23.466], [8.246, 7.325, 21.514], [5.5, 8.292, 15.656], [2.083, 0.661, 17.619], [0.551, 2.146, 18.416], [8.25, 3.826, 21.515], [7.064, 9.091, 19.917], [4.254, 3.826, 23.096], [6.838, 5.579, 22.0], [4.402, 9.05, 19.318], [0.608, 5.415, 18.049], [5.721, 7.327, 21.706], [0.155, 2.076, 23.516], [0.154, 9.077, 23.519], [5.921, 2.189, 17.756], [9.858, 3.688, 17.907], [8.461, 3.827, 19.368], [7.089, 1.877, 19.541], [1.845, 5.536, 19.85], [3.001, 0.327, 21.508], [5.402, 9.075, 23.521], [1.941, 9.236, 19.784], [9.506, 3.826, 23.096], [6.814, 6.828, 12.584], [1.588, 5.581, 21.994], [1.868, 3.752, 17.936], [10.28, 6.04, 16.396], [1.836, 2.638, 14.681], [1.591, 2.078, 21.993], [0.47, 7.33, 21.703], [4.347, 7.188, 17.664], [6.841, 2.076, 22.001], [1.905, 2.036, 19.902], [9.615, 2.064, 19.832], [5.74, 8.97, 17.719], [8.316, 7.4, 19.468], [5.726, 3.827, 21.709], [7.095, 5.611, 19.903], [1.59, 9.079, 21.992], [0.475, 0.328, 21.703], [0.152, 5.578, 23.519], [5.399, 5.578, 23.522], [7.0, 3.966, 18.021], [3.251, 3.858, 19.429], [9.504, 7.327, 23.096], [8.252, 0.32, 21.516], [4.383, 5.61, 19.641], [4.832, 0.364, 17.572], [4.477, 4.0, 17.697], [8.431, 10.723, 19.407], [2.999, 3.829, 21.512], [9.509, 0.324, 23.095], [8.212, 5.579, 23.47], [8.215, 2.079, 23.471], [8.659, 0.35, 16.15], [2.959, 5.583, 23.465], [7.037, 7.28, 17.891], [9.56, 5.763, 19.3], [6.839, 9.077, 21.999], [2.994, 7.336, 21.51], [0.473, 3.829, 21.704], [2.962, 2.08, 23.465], [4.251, 7.328, 23.094], [5.402, 2.076, 23.522], [3.125, 7.334, 19.365], [9.887, 0.578, 17.827], [8.212, 9.076, 23.472], [5.841, 5.636, 18.179], [10.272, 7.471, 15.451], [2.088, 8.919, 13.886], [3.067, 7.803, 12.923], [9.069, 7.438, 14.241], [1.356, 2.99, 13.062], [1.561, 7.693, 15.064], [5.615, 5.334, 15.982], [10.024, 0.83, 14.766], [4.622, 2.619, 15.742], [8.879, 0.01, 12.553], [6.912, 2.926, 11.93], [9.599, 8.94, 19.396], [2.993, 1.275, 15.676], [7.432, 1.809, 16.544], [3.901, 5.691, 11.679], [0.703, 9.221, 18.049], [1.632, 7.283, 17.986], [9.961, 8.927, 16.405], [6.92, 1.647, 13.139], [0.698, 9.538, 13.099], [3.875, 6.968, 15.59], [7.055, 7.835, 14.316]]}, "run_times": ["melt and quench of 2 cells with the learned potential PET-MAD, 64 runs (166 atoms): 2,093 to 8,731 s each on 4 vCPUs (AMD EPYC, Intel Xeon).", "r²SCAN relaxation, 128 runs (166 atoms): 123 to 1,197 s each on 16 vCPUs (AMD EPYC, Intel Xeon).", "HSE06 single point, 4 runs (166 atoms): 577 to 977 s each on 16 vCPUs (AMD EPYC, Intel Xeon)."]}